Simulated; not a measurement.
{"formula": "InBO3", "space_group": "R-3c", "property": "point defect", "of": {"defect": "interstitial H"}, "method": {"name": "DD-RSH-CAM supercell at one k-point, with the atoms held where r²SCAN left them after a search in PBEsol, and corrected for its size", "program": "VASP 6.6.1, with our DFT code for the band gap and the permittivities, and pydefect 0.10.1 for the correction", "known_error": "Hydrogen's levels were 0.13 eV from measured ones on average in eight semiconductors, though in wide gaps it came out deep where a shallow state is also seen."}, "notes": ["Charges from +1 to −1 were calculated, in a supercell of 80 atoms whose images lie 9.7 Å apart. There, at one mean-value k-point, away from Γ, VASP relaxed nine defect structures with PBEsol, and then, with r²SCAN, the best at each charge that the defect held. A relaxation stops, often at its first step in the second functional, once it is predicted to gain under 4 meV more in the first or 8 meV in the second, and that gain is counted. One that runs out of steps may have up to 50 meV left. The size correction (after Kumagai and Oba) uses a static permittivity of 9.3 to 9.5 by axis.", "VASP then ran DD-RSH-CAM on four of the defect's structures and on the perfect cell, with the atoms held. Those are the states that were stable in r²SCAN or might become so, and the hybrid hasn't tested any other charge. The valence-band top is the perfect cell's highest level, moved by r²SCAN's step from its k-point to the true top, and the gap of 6.4 eV is DD-RSH-CAM's by our DFT code. DD-RSH-CAM's share of exact exchange falls from 100% at short range to 29% at long range, which is the inverse of the crystal's electronic permittivity, and is half way between at 0.3 Å.", "Only its likeliest places were calculated, so a lower one may have been missed. Only the nearest neighbours are listed, so longer bonds may be left out.", "In our tests on nine oxides of Zn, Cd or main-group metals, DD-RSH-CAM's gap was always wider than the measured one, by 0.7 eV on average. So this gap may be too wide, and levels may lie nearer one edge or both than is given.", "The remaining notes are on the crystal's structure and ground state.", "The gap in r²SCAN is typically 20 to 30% too narrow, by our tests."], "structure": {"cell": {"a": 4.841, "c": 15.511}, "sites": [["In", "6b", 0, 0, 0], ["B", "6a", 0, 0, 0.25], ["O", "18e", 0.2844, 0, 0.25]], "relaxed_in": "r²SCAN", "starting_structure": "a measured one from the Crystallography Open Database"}, "values": {"host_band_gap_eV": 6.4, "stable_charges": [1, -1], "transition_levels": [{"charges": "+1/-1", "above_valence_band_eV": 5.43, "below_conduction_band_eV": 0.96}]}, "ground_state": {"method": "r²SCAN", "program": "our DFT code", "energy_above_hull_meV_per_atom": 0, "magnetic_order": "none"}, "notes_on_the_results": {"notes": ["As the Fermi level rises through the gap, the defect's charge goes from +1 to −1. (+1/−1) lies 5.43 eV above the valence-band top and 0.96 eV below the conduction-band bottom. It takes more than one electron at once (negative U), and there the charge 0 lies 0.86 eV higher.", "Counting from the valence-band top, the study from r²SCAN's energies, in HSE06's gap of 4.7 eV, has (+1/−1) at 4.01 eV. That puts (+1/−1) 0.69 eV below HSE06's conduction-band bottom.", "At a charge of +1, it has 1 O at 1.10 Å. At a charge of −1, it has 1 B at 1.19 Å."]}, "run_times": {"this_property": ["Our DFT code, r²SCAN DFPT permittivity and Born charges with their ground state (10 atoms, 108 k-points, further k-points of its own for the field's response): 11 s on 4 vCPUs (Intel Xeon 6975P-C).", "Our DFT code, RPA@r²SCAN dielectric matrix at one q-point with its ground state (10 atoms, 4 k-points, 942 empty bands, 150 eV screening cutoff): 4 s on 16 vCPUs (AMD EPYC).", "Our DFT code, DD-RSH-CAM single point (10 atoms, 4×4×4 k-mesh): 7 s on 16 vCPUs (AMD EPYC).", "Our DFT code, r²SCAN single point (10 atoms, 108 k-points): 4 s on 4 vCPUs (AMD EPYC 9R45).", "Our DFT code, HSE06 single point (10 atoms, 4×4×4 k-mesh): 5 s on 16 vCPUs (AMD EPYC).", "Our DFT code, r²SCAN single point with band energies (10 atoms, 196 k-points, bands at 4 k-points): 6 s on 4 vCPUs (Intel Xeon 6975P-C).", "Our DFT code, r²SCAN DFPT Γ-point phonons, permittivity and Born charges with their ground state (10 atoms, 108 k-points, further k-points of its own for the field's response): 21 s on 4 vCPUs (Intel Xeon 6975P-C).", "pydefect, finite-size charge corrections, 18 runs: 2 to 5 s each on 4 vCPUs, summing to 48 s.", "Its runs, timed or not, include those on the perfect crystal, and the semilocal search for the defect's structures."]}}